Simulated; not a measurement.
{"material": "amorphous Al₀.₅Y₀.₅O₁.₂₉N₀.₁₄ on GaN", "family": "amorphous insulators on GaN and silicon carbide", "design": {"channel": "GaN", "host": "Al", "guest": "Y", "share": 0.5, "nitrogen": 0.1}, "what": "one cell of amorphous Al₀.₅Y₀.₅O₁.₂₉N₀.₁₄", "formula": "Al23Y23N6O60", "method": "Quenched from the melt with the learned potential PET-MAD, which also gave the vibrations, and relaxed with its cell in r²SCAN (our DFT code). The gap with vibrations is from one snapshot, so its difference from the gap at rest is noisy. A gap is at Γ. It passes over one filled level for every 20 anions, and up to as many empty ones that are spread over fewer than ten atoms. The optical permittivity is from r²SCAN in VASP.", "check_against_measurements": {"summary": "Barriers for holes were compared with 18 photoemission values from three groups, mostly of simple oxides on GaN. A change of insulator within one group's values was 0.63 eV off, against 1.03 eV for predicting no change, but among the metal oxides alone it was hardly better than predicting no change. Barriers for electrons failed the same check (1.6 eV off, no better than no change), and oxynitrides, the interface's own dipole and the other properties are unchecked.", "properties": {"barrier for holes": {"bar": "missed, with an error in a change of 0.63 eV, where 0.5 was allowed and predicting no change gives 1.03", "least_change_taken_as_resolved": "0.65 eV"}}, "failed": {"barrier for electrons": "an error in a change of 1.63 eV, against a bar of 0.50 and 1.60 for predicting no change"}}, "known_limit": "Against 12 measured cases on GaN and SiC, ten of this method's conduction edges were within about 0.8 eV, as often high as low. MgO's was about 3 eV too low, and that of an oxide of Al and Ti 1.5 eV too high. So a change in the barrier for electrons between insulators was no better than predicting none.", "caveats": ["By our own rule, a cell is partly crystallised if its cations' strongest Bragg peak is over half a perfect crystal's. Glassy ones have 0.15 to 0.4 of it, and some lie between.", "The hybrid's gaps of these glasses can miss those of real films by about 2 eV either way. Silica's is 9.9 eV against a measured 8.9 (Afanas'ev and Stesmans, 2000), and MgO's barriers on GaN are 2.3 eV for holes and 0.1 for electrons, against a measured 1.2 and 2.8 (Supardan and colleagues, 2019)."], "quench_ps": 13.8, "partly_crystallised": false, "density_g_cm3": 4.17, "optical_permittivity_zz": 3.482, "gap_ev": {"r2scan": 3.94, "hse06": 4.837, "dielectric_dependent_pbe0": 5.893, "dielectric_dependent_pbe0_with_vibrations": 5.72}, "cations": {"Al": {"anions_around": 4.261, "median_bond_angstrom": 1.806}, "Y": {"anions_around": 6.478, "median_bond_angstrom": 2.325}}, "largest_force_left_ev_angstrom": 0.049, "structure_from_learned_potential": {"lattice_angstrom": [[11.45, 0.0, 0.0], [0.0, 11.45, 0.0], [0.0, 0.0, 11.45]], "sites_fractional": [["O", 0.8303, 0.7345, 0.6905], ["O", 0.9644, 0.213, 0.3619], ["O", 0.0289, 0.6164, 0.7401], ["O", 0.593, 0.7043, 0.7668], ["Al", 0.5008, 0.5856, 0.709], ["Al", 0.9219, 0.6112, 0.6274], ["Al", 0.9709, 0.0496, 0.3606], ["Al", 0.9549, 0.3569, 0.7204], ["O", 0.1307, 0.413, 0.038], ["Y", 0.6785, 0.7391, 0.5698], ["N", 0.9448, 0.1267, 0.0826], ["Y", 0.6728, 0.0232, 0.4059], ["Y", 0.0387, 0.3082, 0.1592], ["O", 0.5073, 0.8546, 0.509], ["O", 0.9656, 0.7738, 0.8965], ["Y", 0.541, 0.9917, 0.6592], ["Al", 0.4993, 0.8707, 0.1243], ["O", 0.7137, 0.9334, 0.5791], ["N", 0.99, 0.0365, 0.5186], ["Al", 0.0506, 0.7641, 0.7678], ["O", 0.5133, 0.1955, 0.9786], ["Al", 0.7512, 0.4729, 0.0618], ["O", 0.1451, 0.6879, 0.0602], ["Al", 0.722, 0.4681, 0.5755], ["O", 0.2197, 0.5237, 0.858], ["O", 0.4544, 0.9973, 0.0522], ["Al", 0.9107, 0.5989, 0.3894], ["Y", 0.8114, 0.2339, 0.9636], ["O", 0.3542, 0.5351, 0.1898], ["O", 0.6392, 0.1962, 0.324], ["O", 0.8582, 0.4676, 0.6605], ["O", 0.5088, 0.0926, 0.4997], ["O", 0.4866, 0.9093, 0.8195], ["Al", 0.5251, 0.7989, 0.3678], ["O", 0.1865, 0.7169, 0.3028], ["O", 0.0171, 0.401, 0.8515], ["O", 0.1658, 0.2231, 0.8208], ["O", 0.3579, 0.0693, 0.2516], ["O", 0.8986, 0.7006, 0.2778], ["Y", 0.0347, 0.5753, 0.9461], ["Y", 0.3627, 0.5045, 0.9925], ["Y", 0.795, 0.3097, 0.317], ["O", 0.2432, 0.0204, 0.9174], ["Y", 0.326, 0.1621, 0.0068], ["O", 0.3809, 0.6929, 0.9064], ["N", 0.5669, 0.9148, 0.2661], ["O", 0.0812, 0.918, 0.0457], ["O", 0.807, 0.6045, 0.5053], ["Y", 0.7677, 0.7344, 0.8796], ["O", 0.2635, 0.17, 0.4357], ["Y", 0.8726, 0.9557, 0.6852], ["Al", 0.1693, 0.3661, 0.8894], ["Y", 0.5259, 0.1454, 0.1772], ["O", 0.6918, 0.3821, 0.9529], ["O", 0.4145, 0.692, 0.3544], ["O", 0.2502, 0.5062, 0.4163], ["O", 0.4468, 0.3985, 0.3817], ["Y", 0.2527, 0.8402, 0.9814], ["Al", 0.0755, 0.0483, 0.1264], ["O", 0.1964, 0.7725, 0.8065], ["Y", 0.5286, 0.2843, 0.5028], ["Al", 0.142, 0.07, 0.8165], ["O", 0.3767, 0.2854, 0.1953], ["Al", 0.512, 0.7725, 0.8839], ["O", 0.3272, 0.3347, 0.9248], ["O", 0.2251, 0.8792, 0.4937], ["O", 0.6696, 0.5395, 0.1779], ["Y", 0.0875, 0.4171, 0.4394], ["O", 0.9327, 0.4559, 0.3358], ["N", 0.6393, 0.1259, 0.7654], ["O", 0.4826, 0.4952, 0.8297], ["Y", 0.2348, 0.2244, 0.6242], ["Al", 0.32, 0.4205, 0.2943], ["O", 0.0277, 0.6065, 0.4988], ["O", 0.7067, 0.0987, 0.0817], ["Al", 0.1168, 0.9522, 0.5725], ["O", 0.797, 0.1894, 0.5398], ["O", 0.3676, 0.7886, 0.1363], ["O", 0.7947, 0.9273, 0.8714], ["Al", 0.2687, 0.1966, 0.2742], ["Al", 0.8298, 0.0297, 0.1434], ["Y", 0.7339, 0.7356, 0.1776], ["Al", 0.2817, 0.6474, 0.7911], ["Al", 0.7368, 0.2187, 0.6819], ["Al", 0.954, 0.1926, 0.5253], ["O", 0.5913, 0.561, 0.586], ["O", 0.4117, 0.2766, 0.6582], ["O", 0.0302, 0.8484, 0.6462], ["Y", 0.2403, 0.6811, 0.4852], ["Al", 0.9421, 0.9214, 0.9532], ["O", 0.0667, 0.9791, 0.2661], ["O", 0.8445, 0.3587, 0.1254], ["Y", 0.5247, 0.3081, 0.8218], ["N", 0.0451, 0.3044, 0.5955], ["N", 0.6057, 0.7943, 0.0158], ["O", 0.8612, 0.2418, 0.7693], ["O", 0.6515, 0.7108, 0.3663], ["Al", 0.3154, 0.6803, 0.2305], ["Y", 0.6092, 0.0177, 0.9306], ["O", 0.0036, 0.0079, 0.8341], ["O", 0.8314, 0.0206, 0.2986], ["O", 0.8591, 0.8819, 0.0959], ["Y", 0.3573, 0.9986, 0.4196], ["O", 0.1945, 0.0443, 0.6716], ["O", 0.1765, 0.1618, 0.1437], ["Y", 0.5646, 0.5366, 0.3394], ["Y", 0.0488, 0.7881, 0.196], ["O", 0.6873, 0.4134, 0.4322], ["O", 0.8321, 0.5982, 0.0093], ["O", 0.6529, 0.3463, 0.6534], ["O", 0.1828, 0.3356, 0.29], ["O", 0.3582, 0.6339, 0.6599]]}, "structure_after_r2scan": {"lattice_angstrom": [[11.377, -0.158, 0.402], [-0.158, 11.611, 0.089], [0.402, 0.089, 11.198]], "sites_fractional": [["O", 0.8378, 0.7357, 0.6946], ["O", 0.9707, 0.2075, 0.3593], ["O", 0.0246, 0.6125, 0.7452], ["O", 0.6041, 0.6801, 0.7855], ["Al", 0.503, 0.5748, 0.7239], ["Al", 0.9155, 0.6094, 0.6361], ["Al", 0.9656, 0.0463, 0.3621], ["Al", 0.9371, 0.3494, 0.7259], ["O", 0.1355, 0.4097, 0.0353], ["Y", 0.6777, 0.7473, 0.5853], ["N", 0.9513, 0.1384, 0.0884], ["Y", 0.6619, 0.0181, 0.4219], ["Y", 0.0457, 0.3094, 0.1737], ["O", 0.5204, 0.8589, 0.5351], ["O", 0.9683, 0.7783, 0.8953], ["Y", 0.4454, 0.989, 0.6681], ["Al", 0.4957, 0.8711, 0.1276], ["O", 0.7598, 0.9146, 0.5439], ["N", 0.0067, 0.0414, 0.5205], ["Al", 0.0613, 0.7584, 0.7655], ["O", 0.5197, 0.1882, 0.9597], ["Al", 0.7601, 0.4788, 0.0977], ["O", 0.1344, 0.6887, 0.0526], ["Al", 0.7174, 0.4634, 0.5869], ["O", 0.2138, 0.5053, 0.8478], ["O", 0.444, 0.9697, 0.025], ["Al", 0.908, 0.6013, 0.3919], ["Y", 0.8342, 0.253, 0.9778], ["O", 0.345, 0.5562, 0.1917], ["O", 0.6408, 0.2043, 0.3204], ["O", 0.848, 0.4661, 0.6751], ["O", 0.4853, 0.0834, 0.486], ["O", 0.4928, 0.8798, 0.814], ["Al", 0.5157, 0.8014, 0.3918], ["O", 0.1728, 0.7131, 0.3156], ["O", 0.9956, 0.3778, 0.8658], ["O", 0.1507, 0.2205, 0.7929], ["O", 0.3981, 0.1254, 0.205], ["O", 0.8967, 0.705, 0.2803], ["Y", 0.0329, 0.5659, 0.9505], ["Y", 0.3412, 0.471, 0.0108], ["Y", 0.8025, 0.3037, 0.3357], ["O", 0.2718, 0.0204, 0.8784], ["Y", 0.3421, 0.1325, 0.0128], ["O", 0.3785, 0.6765, 0.9215], ["N", 0.5477, 0.9113, 0.2761], ["O", 0.0943, 0.9315, 0.0365], ["O", 0.8005, 0.6007, 0.5144], ["Y", 0.7713, 0.7327, 0.8915], ["O", 0.2712, 0.1717, 0.4041], ["Y", 0.8866, 0.9343, 0.6738], ["Al", 0.1619, 0.3495, 0.8813], ["Y", 0.5617, 0.2366, 0.1443], ["O", 0.6774, 0.3663, 0.0368], ["O", 0.4046, 0.6981, 0.3726], ["O", 0.2566, 0.5158, 0.4354], ["O", 0.4514, 0.3976, 0.3714], ["Y", 0.2681, 0.8434, 0.9709], ["Al", 0.0761, 0.0542, 0.1267], ["O", 0.2066, 0.7614, 0.8025], ["Y", 0.5257, 0.2726, 0.4892], ["Al", 0.1555, 0.07, 0.801], ["O", 0.3776, 0.3371, 0.1629], ["Al", 0.5162, 0.7542, 0.8979], ["O", 0.3111, 0.3032, 0.9176], ["O", 0.2506, 0.8904, 0.4714], ["O", 0.6848, 0.5551, 0.2125], ["Y", 0.0855, 0.4353, 0.4471], ["O", 0.9359, 0.4597, 0.3433], ["N", 0.5949, 0.1043, 0.7256], ["O", 0.4751, 0.4743, 0.8393], ["Y", 0.2211, 0.2241, 0.5921], ["Al", 0.3248, 0.4441, 0.301], ["O", 0.0215, 0.6117, 0.5026], ["O", 0.7118, 0.1076, 0.0672], ["Al", 0.1364, 0.9554, 0.5559], ["O", 0.7949, 0.1881, 0.5335], ["O", 0.3482, 0.8088, 0.1527], ["O", 0.7978, 0.9276, 0.8632], ["Al", 0.2848, 0.2273, 0.2525], ["Al", 0.8257, 0.0396, 0.1409], ["Y", 0.7285, 0.7492, 0.1965], ["Al", 0.2867, 0.6348, 0.8024], ["Al", 0.7154, 0.2041, 0.6779], ["Al", 0.9541, 0.1908, 0.5245], ["O", 0.5891, 0.5534, 0.591], ["O", 0.3902, 0.2753, 0.6372], ["O", 0.0611, 0.8365, 0.6316], ["Y", 0.2279, 0.6926, 0.5001], ["Al", 0.9488, 0.9224, 0.9468], ["O", 0.0643, 0.9766, 0.2651], ["O", 0.8668, 0.3728, 0.1396], ["Y", 0.4857, 0.2933, 0.7991], ["N", 0.0318, 0.3079, 0.593], ["N", 0.6059, 0.7846, 0.0286], ["O", 0.8293, 0.237, 0.7747], ["O", 0.6456, 0.7222, 0.3845], ["Al", 0.3123, 0.6912, 0.2459], ["Y", 0.6123, 0.0154, 0.9081], ["O", 0.0178, 0.0015, 0.8206], ["O", 0.8253, 0.0256, 0.3002], ["O", 0.8593, 0.8948, 0.0925], ["Y", 0.3691, 0.0111, 0.3593], ["O", 0.2211, 0.042, 0.6519], ["O", 0.1833, 0.1647, 0.1474], ["Y", 0.5728, 0.5434, 0.3791], ["Y", 0.0543, 0.7898, 0.195], ["O", 0.6878, 0.4077, 0.4428], ["O", 0.8341, 0.5894, 0.0078], ["O", 0.641, 0.3363, 0.6579], ["O", 0.1909, 0.3528, 0.2946], ["O", 0.3723, 0.6309, 0.6693]]}, "run_times": ["r²SCAN and HSE06 on the channel's crystal in our DFT code (4 atoms): 11 s on 16 vCPUs (Intel Xeon).", "melt, quench and vibrations of the glass with PET-MAD, 6 runs (112 atoms): 2,210 to 2,856 s each on 4 vCPUs (AMD EPYC).", "r²SCAN relaxation of the glass in our DFT code, 6 runs (112 atoms): 178 to 834 s each on 16 vCPUs (AMD EPYC, Intel Xeon).", "levels of the glass in our DFT code, once with HSE06 and twice with dielectric-dependent PBE0, 6 runs (112 atoms): 197 to 397 s each on 16 vCPUs (AMD EPYC, Intel Xeon).", "melt and quench of the insulator on the channel with PET-MAD, 10 runs (293 atoms): 1,160 to 1,787 s each on 16 vCPUs (AMD EPYC, Intel Xeon).", "r²SCAN relaxation of the stack in our DFT code, 10 runs (383 atoms): 338 to 972 s each on 16 vCPUs (AMD EPYC, Intel Xeon)."]}